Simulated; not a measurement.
{"film": "amorphous Si₃N₄", "guest": "Sr", "charge": "0", "method": "Plane-wave PAW DFT in our DFT code, at Γ, in fixed periodic cells with one added atom of the guest. Many starts were proposed by a learned potential, and r²SCAN found every structure here, with a cutoff of 330 eV, coarse grids and a held total spin. Energies are single points at those structures, with a free spin and the program's search for lower electronic states, in r²SCAN, r²SCAN+rVV10 and PBEsol at 570 eV, and in HSE06 and DD-PBE0 at 510 eV. (The cutoffs are smooth, and the program's warnings quote their upper ends, 10% higher.) Another method may prefer another site, spin or path than r²SCAN's. DD-PBE0 is PBE0 with 1/ε∞ of exact exchange, here 0.24. A full shell with a wide gap was tested for a magnetic state only in r²SCAN. There is no spin–orbit coupling, and no thermal or zero-point term. A cell's highest filled and lowest empty Kohn–Sham levels are given where they lie at the guest, shifted for its images, which can put them outside the gap.", "cells": "The film is modelled by 6 periodic cells, with no surface, which were chosen from 32 for a low energy, a wide gap and few dangling bonds. First learned NEP potentials quenched them from the melt at a median rate of about 20 K/ps and a chosen density, with springs against gas molecules, and the learned PET-MAD-S 1.6 annealed those. r²SCAN, in an earlier build of our DFT code, then aged each by keeping whichever of over 100 local disturbances lowered it, and r²SCAN+rVV10 relaxed it to zero stress. This record uses 4 of them.", "check_against_measurements": "This film and charge haven't been checked. In the method's main check, which it missed, singly charged ions' barriers in SiO₂ and As₂Se₃ were about a quarter too low. Six looser comparisons were from 56% too low to 31% too high, and four disputed or doubtful measurements were missed by factors of 2 to 9.", "known_errors": "Cells' barriers scatter by a median 21% of their mean. A missed chain leaves a barrier too high, and a missed site too low. Searched twice as hard from another seed, 11 barriers under 2.8 eV moved by a mean of 7% (37% at worst). Higher ones are usually too high: 11 moved by a mean of 12% (39% at worst), mostly downwards. The RPA, at r²SCAN's structures, differed from 113 full shells' barriers by a mean of 4%, and VASP's r²SCAN from 14 barriers by 1%. In cells four times as large, 9 barriers at charge +1 moved by a mean of 1.4%, and 3 other saddles weren't found again. Real films have rarer and deeper traps, and other defects, than a few small cells do.", "film_alone": {"atoms_in_a_cell": {"N": 64, "Si": 48}, "density_g_per_cm3": 3.08, "r²SCAN_permittivity_at_Γ_as_a_median_of_three_cells": {"static": 8.44, "optical": 4.11}, "gap_at_Γ_eV": {"r²SCAN": 3.44, "r²SCAN+rVV10": 3.4, "PBEsol": 2.91, "HSE06": 4.31, "DD-PBE0": 4.98}, "flaws_summed_over_these_cells": {"N with 4 bonds": 14, "N with 2 bonds": 8, "Si with 5 bonds": 6}}, "definitions": "A cell's barrier is the highest top on the lowest chain of hops found that takes the guest from its lowest site to a site at least 10 Å away, and counts from the lowest site. The search, in r²SCAN, pulled the guest from the low sites in many directions, ran elastic bands between some of them, converged the saddles that mattered, and relaxed to both sides of each. The other methods were run only at the first site and r²SCAN's one or two highest tops, so they can miss their own highest. It's that atom's own barrier, with no field and no other defect. The charge is the whole cell's, and the barrier has no correction for its images. The film's strain energy is that of its atoms as they stand, with the guest taken away, over the untouched film. Its lasting change compares the last site with the first, each emptied and relaxed. Two of the film's atoms count as bonded up to 0.33 Å over their covalent radii's sum, unless both are Si, Ge, B or P and they share two or more N, O or C neighbours. A bond is listed as broken or made only if their distance also changes by over 0.5 Å, and a metal's contacts with metals, Si or Ge aren't listed.", "this_charge's_mean_energy_over_the_stablest_at_mid-gap_eV": {"r²SCAN": 0.0, "HSE06": 0.0}, "mean_barrier_eV": {"r²SCAN": 6.93, "r²SCAN+rVV10": 6.94, "PBEsol": 6.32, "HSE06": 6.77, "DD-PBE0": 6.78}, "methods_spread_percent_of_r²SCAN's": 9, "methods_agree_on_the_cells'_order": true, "rates": {"about": "log₁₀ of the rate a second of such a move, from each method's mean barrier, with an assumed prefactor of 10¹³ a second, no field, and the film and the charge unchanged. An error of 0.2 eV is 1.5 powers of ten at 400 °C.", "100 °C": {"r²SCAN": -80.6, "r²SCAN+rVV10": -80.7, "PBEsol": -72.4, "HSE06": -78.4, "DD-PBE0": -78.6, "r²SCAN's_slowest_and_fastest_cells": [-94.2, -69.8]}, "400 °C": {"r²SCAN": -38.9, "r²SCAN+rVV10": -39.0, "PBEsol": -34.3, "HSE06": -37.7, "DD-PBE0": -37.8, "r²SCAN's_slowest_and_fastest_cells": [-46.4, -32.9]}}, "by_cell": {"cell 1": {"search": "23 paths that a learned potential proposed, 760 pulls (212 of them drawing together atoms of the film that had lost a bond) and 29 bands met 249 sites and 95 converged saddles, in 30,410 force calls, of which the last 7,407 gained little or nothing. It had gone on from a lower site that was found after it first ended.", "barrier_eV": {"r²SCAN+rVV10": 7.06, "PBEsol": 6.63, "HSE06": 6.99, "DD-PBE0": 6.99}, "r²SCAN": {"lowest_site": {"film's_bonds_changed": {"broken": {"Si–N": 4}, "made": {"Si–N": 3}}, "neighbours_Å": "N 2.60, N 2.63, N 2.71, N 2.82, N 2.86, N 2.91, N 2.97, N 3.04", "guest's_Bader_charge_e": 1.6, "cell's_moment_μB": 0, "film's_strain_energy_eV": 4.04, "atoms_within_3.6_Å_of_the_guest_xyz": "N -1.27 1.95 -1.16; N 1.85 1.58 -1.00; N 0.88 2.08 1.50; N -1.39 -2.26 -0.95; N 2.38 -1.46 0.59; N 1.01 -0.30 2.72; N 0.01 -2.52 1.57; N 0.03 0.61 -2.98; Si 1.51 -1.84 2.10; Si -2.76 1.13 -1.34; Si 1.55 2.92 0.13; Si -0.31 -3.32 0.07; N -3.31 -0.27 -0.51; Si 1.61 1.17 -2.70; Si -2.87 -1.90 -0.05; Si 1.86 1.22 2.67; N -2.66 -1.70 1.65; Si -0.58 2.61 2.38"}, "highest_top": {"distance_from_the_lowest_site_Å": 9.5, "film's_bonds_changed_since_then": {"broken": {"Si–N": 6}, "made": {"Si–N": 5}}, "neighbours_Å": "N 2.20, N 2.28, N 2.65, N 2.69, Si 2.96, N 2.98, N 3.18, N 3.21", "guest's_Bader_charge_e": 1.51, "cell's_moment_μB": 0, "highest_filled_level": {"over_the_film's_valence_edge_eV": 1.17, "share_on_the_guest": 0.01}, "film's_strain_energy_eV": 9.3, "atoms_within_3.6_Å_of_the_guest_xyz": "N -0.40 2.16 0.15; N -0.42 -1.98 1.04; N -1.48 -1.63 -1.47; N 0.75 -0.19 -2.58; Si -0.51 -2.78 -0.43; Si 2.29 0.47 -1.82; N -1.50 0.96 2.39; Si 1.11 2.84 0.15; N 2.20 2.05 -1.02; Si -1.73 2.40 1.17; N 2.95 -0.87 -0.89; N -3.20 0.15 -0.06; Si -0.81 -1.00 -2.94; Si -1.23 -2.09 2.47; Si -3.10 -1.40 -0.69; N 1.06 -3.16 -1.05; Si 2.50 -2.48 -0.38"}, "hops": [{"top_eV": 3.3, "neighbours_at_the_top_Å": "N 2.57, N 2.61, N 2.75, N 2.82, N 2.88, N 2.91, N 3.00, N 3.09", "next_site_eV": 1.35, "neighbours_there_Å": "N 2.53, N 2.57, N 2.70, Si 2.73, N 2.74, N 2.90, N 3.01, N 3.11", "guest_moves_Å": 0.7, "film's_largest_move_Å": 2.0, "lesser_sites_passed": 3}, {"top_eV": 2.02, "neighbours_at_the_top_Å": "N 2.68, N 2.69, N 2.69, N 2.73, N 2.81, N 2.84, Si 2.88, N 3.12, N 3.22", "next_site_eV": 1.18, "neighbours_there_Å": "N 2.63, N 2.67, N 2.69, N 2.76, N 2.78, N 2.80, N 3.09, N 3.12", "guest_moves_Å": 0.3, "film's_largest_move_Å": 1.2, "lesser_sites_passed": 4}, {"top_eV": 5.57, "neighbours_at_the_top_Å": "N 2.24, N 2.27, N 2.37, N 2.41, N 2.59, Si 2.65, N 2.68", "next_site_eV": 2.92, "neighbours_there_Å": "N 2.41, N 2.44, N 2.51, N 2.58, N 2.72, N 2.83, N 2.89, N 2.92, Si 2.98", "guest_moves_Å": 8.9, "film's_largest_move_Å": 0.3, "lesser_sites_passed": 4}, {"top_eV": 4.35, "neighbours_at_the_top_Å": "N 2.39, N 2.41, N 2.64, N 2.71, Si 2.79, N 2.79, Si 2.92, N 2.95, N 2.97, N 3.14", "next_site_eV": 3.01, "neighbours_there_Å": "N 2.35, N 2.39, N 2.43, N 2.55, N 3.05, N 3.12", "guest_moves_Å": 2.2, "film's_largest_move_Å": 1.2, "lesser_sites_passed": 5}, {"top_eV": 5.32, "neighbours_at_the_top_Å": "N 2.39, N 2.46, N 2.48, N 2.50, N 2.59, N 2.71, N 3.01, N 3.18", "next_site_eV": 4.41, "neighbours_there_Å": "N 2.39, N 2.41, N 2.58, N 2.67, N 2.71, N 2.85, N 3.19", "guest_moves_Å": 2.5, "film's_largest_move_Å": 1.3, "lesser_sites_passed": 2}, {"neighbours_at_the_top_Å": "N 2.20, N 2.28, N 2.65, N 2.69, Si 2.96, N 2.98, N 3.18, N 3.21", "next_site_eV": 5.96, "neighbours_there_Å": "N 2.33, N 2.53, N 2.67, N 2.70, N 2.73, N 2.80, Si 2.85, N 2.88, N 3.22", "guest_moves_Å": 3.9, "film's_largest_move_Å": 1.1}], "film's_bonds_changed_at_the_end": {"broken": {"Si–N": 6}, "made": {"Si–N": 6}}, "lasting_change_in_the_film_eV": 0.27}}, "cell 2": {"search": "14 paths that a learned potential proposed, 546 pulls (195 of them drawing together atoms of the film that had lost a bond) and 16 bands met 171 sites and 57 converged saddles, in 16,892 force calls, of which the last 7,306 gained little or nothing.", "barrier_eV": {"r²SCAN": 6.13, "r²SCAN+rVV10": 6.12, "PBEsol": 5.25, "HSE06": 5.94, "DD-PBE0": 5.94}, "r²SCAN": {"lowest_site": {"film's_bonds_changed": {"broken": {"Si–N": 5}, "made": {"Si–N": 4, "Si–Si": 1}}, "neighbours_Å": "N 2.35, N 2.51, N 2.51, N 2.51, N 2.84, N 2.87, N 2.99, N 3.16", "cell's_moment_μB": 0, "film's_strain_energy_eV": 5.84, "atoms_within_3.6_Å_of_the_guest_xyz": "N -0.64 1.31 1.83; N -1.76 -1.09 1.42; N 1.24 -2.16 -0.31; N 1.48 0.11 -2.03; Si -2.14 0.55 1.75; N 2.48 1.35 0.29; N -0.42 2.65 -1.02; Si 2.19 -1.44 -1.44; N -1.30 -0.71 -2.60; N -1.55 -2.67 -0.67; Si -0.03 -3.22 0.10; Si 0.21 0.05 -3.23; N -2.94 1.32 0.35; Si 2.51 1.42 -1.50; Si -2.17 2.37 -0.86; Si -0.88 -2.65 2.15; Si -2.69 -2.23 0.53; N 0.65 -1.90 2.94"}, "highest_top": {"distance_from_the_lowest_site_Å": 4.1, "film's_bonds_changed_since_then": {"broken": {"Si–N": 6, "Si–Si": 1}, "made": {"Si–N": 7, "Si–Si": 1}}, "neighbours_Å": "N 2.17, N 2.26, N 2.41, N 2.64, N 2.66, Si 2.67, N 2.74, N 2.85", "cell's_moment_μB": 0, "lowest_empty_level": {"over_the_film's_valence_edge_eV": 3.46, "share_on_the_guest": 0.1}, "film's_strain_energy_eV": 8.3, "atoms_within_3.6_Å_of_the_guest_xyz": "N -0.66 -1.26 -1.63; N 0.69 0.24 2.14; N 0.33 1.42 -1.92; N 1.42 -2.21 0.28; N 2.56 0.73 -0.01; Si -0.30 1.89 1.86; Si -0.73 0.21 -2.61; N -1.12 2.49 0.25; Si 1.37 -1.40 1.97; N -2.82 -0.43 -0.17; Si -2.03 -1.96 -0.71; Si 2.08 1.66 -1.45; Si -0.11 2.94 -1.19; Si 2.39 1.47 1.69; N 1.14 2.71 1.81; N -1.52 -3.08 0.54; Si 0.33 -2.05 -2.80; Si 0.17 -3.48 0.80"}, "hops": [{"top_eV": 2.43, "neighbours_at_the_top_Å": "N 2.37, N 2.45, N 2.50, N 2.55, N 2.61, N 2.70, N 2.85, N 3.10", "next_site_eV": 0.77, "neighbours_there_Å": "N 2.35, N 2.45, N 2.46, N 2.48, N 2.52, N 2.73, N 2.92, N 3.02", "guest_moves_Å": 0.6, "film's_largest_move_Å": 1.4}, {"top_eV": 5.11, "neighbours_at_the_top_Å": "N 2.26, N 2.29, N 2.51, N 2.53, Si 2.57, N 2.63, N 2.77, N 2.83, N 3.10", "next_site_eV": 0.2, "neighbours_there_Å": "N 2.35, N 2.39, N 2.57, N 2.58, N 2.64, N 2.66, N 2.67, Si 2.81, N 2.84", "guest_moves_Å": 3.6, "film's_largest_move_Å": 2.2, "lesser_sites_passed": 8}, {"top_eV": 4.54, "neighbours_at_the_top_Å": "N 2.36, N 2.37, N 2.60, N 2.61, N 2.61, N 2.63, N 2.63, N 2.67, Si 2.81", "next_site_eV": 2.96, "neighbours_there_Å": "N 2.38, N 2.43, N 2.47, N 2.52, N 2.59, N 2.64, N 2.67, Si 2.74, N 2.77", "guest_moves_Å": 0.4, "film's_largest_move_Å": 1.3, "lesser_sites_passed": 2}, {"top_eV": 6.13, "neighbours_at_the_top_Å": "N 2.17, N 2.26, N 2.41, N 2.64, N 2.66, Si 2.67, N 2.74, N 2.85", "next_site_eV": 1.7, "neighbours_there_Å": "N 2.40, N 2.41, N 2.44, N 2.45, N 2.56, N 2.65, N 2.73", "guest_moves_Å": 5.4, "film's_largest_move_Å": 0.9}, {"top_eV": 4.75, "neighbours_at_the_top_Å": "N 2.26, N 2.28, N 2.45, N 2.49, N 2.54, N 2.60", "next_site_eV": 1.96, "neighbours_there_Å": "N 2.35, N 2.40, N 2.57, N 2.57, N 2.65, N 2.68, N 2.73, N 2.78, N 2.89, N 3.06", "guest_moves_Å": 2.9, "film's_largest_move_Å": 1.4, "lesser_sites_passed": 1}, {"top_eV": 5.18, "neighbours_at_the_top_Å": "N 2.19, N 2.26, N 2.61, N 2.67, N 2.67, Si 2.86, N 2.96", "next_site_eV": 3.77, "neighbours_there_Å": "N 2.33, N 2.42, N 2.53, N 2.79, N 2.79, N 2.92, N 3.06", "guest_moves_Å": 3.9, "film's_largest_move_Å": 2.5, "lesser_sites_passed": 4}], "film's_bonds_changed_at_the_end": {"broken": {"Si–N": 8, "Si–Si": 1}, "made": {"Si–N": 9, "Si–Si": 1}}, "lasting_change_in_the_film_eV": -0.57}}, "cell 3": {"search": "4 paths that a learned potential proposed, 358 pulls (96 of them drawing together atoms of the film that had lost a bond) and 10 bands met 84 sites and 29 converged saddles, in 11,543 force calls, of which the last 7,207 gained little or nothing.", "barrier_eV": {"r²SCAN": 7.94, "r²SCAN+rVV10": 7.93, "PBEsol": 7.35, "HSE06": 7.84, "DD-PBE0": 7.85}, "r²SCAN": {"lowest_site": {"film's_bonds_changed": {"broken": {"Si–N": 1}, "made": {"Si–Si": 1}}, "neighbours_Å": "N 2.51, N 2.57, N 2.69, N 2.78, N 2.78, N 2.79, N 3.02, N 3.11, Si 3.18", "guest's_Bader_charge_e": 1.57, "cell's_moment_μB": 0, "film's_strain_energy_eV": 4.59, "atoms_within_3.6_Å_of_the_guest_xyz": "N -0.77 -0.77 -2.26; N 1.32 -1.75 1.34; N -0.89 -0.51 2.48; N -2.34 -1.50 -0.11; N -1.22 1.52 -1.99; N 1.62 1.12 -1.97; Si 0.20 0.71 -2.88; N 0.62 2.94 0.28; Si 0.05 -1.98 2.36; N 2.97 0.90 0.20; Si 0.04 0.99 3.01; Si 2.07 2.21 0.96; N 1.67 1.39 2.44; Si -2.17 0.17 -2.55; N -3.19 0.61 1.21; Si -0.27 -2.38 -2.52; N 1.32 -2.53 -2.01; Si 3.13 0.48 -1.46; N -1.02 2.23 2.52; Si -0.84 3.27 1.18; Si -1.89 -3.05 -0.17"}, "highest_top": {"distance_from_the_lowest_site_Å": 6.9, "film's_bonds_changed_since_then": {"broken": {"Si–N": 2, "Si–Si": 1}, "made": {"Si–N": 2}}, "neighbours_Å": "N 2.23, N 2.35, N 2.46, N 2.50, Si 2.69, N 2.86", "guest's_Bader_charge_e": 1.45, "cell's_moment_μB": 0, "film's_strain_energy_eV": 8.13, "atoms_within_3.6_Å_of_the_guest_xyz": "N 1.55 -1.49 0.59; N -1.75 -1.30 -0.88; N -1.32 1.52 -1.42; N -0.62 2.06 1.27; Si -1.97 1.82 0.18; Si 1.39 -0.92 2.15; Si -1.70 -0.20 -2.12; Si 2.48 -0.96 -0.78; N -0.24 -0.41 2.82; N 2.19 0.13 -2.17; N -0.32 -0.67 -3.00; N -3.04 0.51 0.59; Si -0.64 1.30 2.91; Si -3.07 -1.21 0.10; N 2.42 0.44 2.26; Si -0.26 2.65 -2.18; N 3.45 0.36 -0.25; N 0.85 3.30 -0.92; Si 1.03 0.25 -3.41"}, "hops": [{"top_eV": 3.58, "neighbours_at_the_top_Å": "N 2.39, N 2.55, N 2.69, N 2.75, N 2.84, N 2.95, N 3.03, Si 3.10, N 3.14", "next_site_eV": 1.8, "neighbours_there_Å": "N 2.36, N 2.53, N 2.65, N 2.78, N 2.87, N 2.97, N 3.02, Si 3.09, N 3.12", "guest_moves_Å": 0.3, "film's_largest_move_Å": 1.3}, {"top_eV": 6.37, "neighbours_at_the_top_Å": "N 2.31, N 2.31, N 2.32, N 2.51, Si 2.76, N 2.79, N 2.90", "next_site_eV": 2.89, "neighbours_there_Å": "N 2.29, N 2.38, N 2.52, N 2.66, N 2.73, N 2.80, N 2.82, N 3.14", "guest_moves_Å": 5.7, "film's_largest_move_Å": 0.9}, {"top_eV": 4.42, "neighbours_at_the_top_Å": "N 2.51, N 2.53, N 2.57, N 2.63, N 2.71, N 2.77, N 2.80, Si 2.85, N 2.94, N 3.04", "next_site_eV": 3.71, "neighbours_there_Å": "N 2.52, N 2.55, N 2.55, N 2.65, N 2.68, N 2.75, N 2.83, Si 2.85, N 2.94, N 3.02, N 3.07", "guest_moves_Å": 2.2, "film's_largest_move_Å": 1.2, "lesser_sites_passed": 2}, {"top_eV": 6.15, "neighbours_at_the_top_Å": "N 2.38, N 2.47, N 2.51, N 2.51, N 2.62, N 2.98", "next_site_eV": 5.45, "neighbours_there_Å": "N 2.36, N 2.47, N 2.51, N 2.59, N 2.62, N 3.02, N 3.17", "guest_moves_Å": 1.6, "film's_largest_move_Å": 1.4, "lesser_sites_passed": 3}, {"top_eV": 7.94, "neighbours_at_the_top_Å": "N 2.23, N 2.35, N 2.46, N 2.50, Si 2.69, N 2.86", "next_site_eV": 4.72, "neighbours_there_Å": "N 2.29, N 2.31, N 2.47, N 2.52, N 2.53, Si 2.62, N 2.66", "guest_moves_Å": 4.9, "film's_largest_move_Å": 1.6, "lesser_sites_passed": 1}, {"top_eV": 6.7, "neighbours_at_the_top_Å": "N 2.23, N 2.32, Si 2.50, N 2.68, N 2.79, N 2.82, N 3.24", "next_site_eV": 3.86, "neighbours_there_Å": "N 2.54, N 2.59, N 2.61, N 2.70, N 2.74, Si 2.76, N 2.89, N 2.96, Si 2.99, N 3.08", "guest_moves_Å": 3.3, "film's_largest_move_Å": 1.4, "lesser_sites_passed": 1}], "film's_bonds_changed_at_the_end": {"broken": {"Si–N": 4, "Si–Si": 1}, "made": {"Si–N": 3}}, "lasting_change_in_the_film_eV": 2.71}}, "cell 4": {"search": "15 paths that a learned potential proposed, 1203 pulls (444 of them drawing together atoms of the film that had lost a bond) and 21 bands met 289 sites and 104 converged saddles, in 39,200 force calls, of which the last 7,138 gained little or nothing. It had gone on from a lower site that was found after it first ended.", "barrier_eV": {"r²SCAN+rVV10": 6.67, "PBEsol": 6.06, "HSE06": 6.31, "DD-PBE0": 6.33}, "r²SCAN": {"lowest_site": {"film's_bonds_changed": {"broken": {"Si–N": 4}, "made": {"Si–N": 4, "Si–Si": 1}}, "neighbours_Å": "N 2.40, N 2.66, N 2.73, N 2.79, N 2.89, N 2.96, N 3.12, N 3.21", "guest's_Bader_charge_e": 1.58, "cell's_moment_μB": 0, "film's_strain_energy_eV": 3.71, "atoms_within_3.6_Å_of_the_guest_xyz": "N 1.21 -0.79 1.91; N 1.22 1.65 -1.69; N -2.54 0.85 0.54; N -0.31 2.19 1.70; N -0.01 -2.30 -1.74; N -2.07 -2.11 -0.12; Si -1.74 2.40 0.69; Si 1.65 -2.25 1.24; N 2.33 -2.05 -0.33; N -1.17 2.86 -0.85; Si -0.71 -3.15 -0.41; N -2.06 -0.83 -2.49; Si -0.25 2.42 -2.29; Si 1.66 -2.29 -1.92; N 0.21 -3.28 1.03; N 2.85 1.89 0.49; Si -0.66 1.40 3.22; Si 2.34 0.61 -2.63; Si 2.01 2.92 -0.63"}, "highest_top": {"distance_from_the_lowest_site_Å": 8.4, "film's_bonds_changed_since_then": {"broken": {"Si–N": 6, "Si–Si": 1}, "made": {"Si–N": 8}}, "neighbours_Å": "N 2.29, N 2.29, N 2.39, N 2.46, Si 2.73, N 2.87, N 2.96", "guest's_Bader_charge_e": 1.46, "cell's_moment_μB": 0, "highest_filled_level": {"over_the_film's_valence_edge_eV": 0.96, "share_on_the_guest": 0.05}, "lowest_empty_level": {"over_the_film's_valence_edge_eV": 3.29, "share_on_the_guest": 0.02}, "film's_strain_energy_eV": 8.64, "atoms_within_3.6_Å_of_the_guest_xyz": "N -0.80 0.85 -1.97; N 2.09 0.84 0.43; N -1.43 -1.65 -0.99; N -1.32 1.86 0.92; Si -0.37 0.36 2.68; N -0.38 -2.15 1.86; Si -1.35 -0.67 -2.45; N 2.20 -1.97 0.24; Si -1.15 -2.71 0.34; Si 3.02 -0.49 0.11; Si 1.94 2.00 1.55; Si 1.12 -2.77 1.30; Si -0.42 3.03 1.73; N 0.39 2.00 2.95; N 0.22 -3.59 0.03"}, "hops": [{"top_eV": 2.17, "neighbours_at_the_top_Å": "N 2.32, N 2.33, N 2.40, N 2.63, N 2.67, N 2.91", "next_site_eV": 0.5, "neighbours_there_Å": "N 2.58, N 2.67, N 2.85, N 2.90, N 2.93, N 3.08, Si 3.10, N 3.14, N 3.19, N 3.22", "guest_moves_Å": 4.3, "film's_largest_move_Å": 0.3}, {"top_eV": 3.1, "neighbours_at_the_top_Å": "N 2.64, N 2.70, N 2.73, N 2.95, N 3.02, N 3.03, N 3.05, N 3.08, N 3.10, N 3.12, Si 3.17, N 3.23", "next_site_eV": 1.25, "neighbours_there_Å": "N 2.58, N 2.69, N 2.70, N 2.85, N 2.94, N 2.96, N 3.00, N 3.02, N 3.04, Si 3.07, N 3.22", "guest_moves_Å": 0.3, "film's_largest_move_Å": 1.7, "lesser_sites_passed": 7}, {"top_eV": 5.61, "neighbours_at_the_top_Å": "N 2.28, N 2.29, N 2.40, N 2.42, N 2.44, Si 2.60", "next_site_eV": 1.91, "neighbours_there_Å": "N 2.36, N 2.36, N 2.48, N 2.50, N 2.98, N 3.01, N 3.12", "guest_moves_Å": 4.8, "film's_largest_move_Å": 0.3}, {"top_eV": 3.9, "neighbours_at_the_top_Å": "N 2.36, N 2.37, N 2.46, N 2.51, N 2.93, N 3.03, N 3.10, N 3.22", "next_site_eV": 2.67, "neighbours_there_Å": "N 2.36, N 2.37, N 2.49, N 2.51, N 2.93, N 2.93, N 3.03", "guest_moves_Å": 0.0, "film's_largest_move_Å": 0.9, "lesser_sites_passed": 4}, {"top_eV": 4.37, "neighbours_at_the_top_Å": "N 2.35, N 2.37, N 2.50, N 2.60, N 2.82, N 2.86, N 3.22", "next_site_eV": 3.57, "neighbours_there_Å": "N 2.35, N 2.37, N 2.50, N 2.69, N 2.79, N 2.91, N 3.08", "guest_moves_Å": 0.4, "film's_largest_move_Å": 1.2}, {"neighbours_at_the_top_Å": "N 2.29, N 2.29, N 2.39, N 2.46, Si 2.73, N 2.87, N 2.96", "next_site_eV": 5.77, "neighbours_there_Å": "N 2.40, N 2.73, N 2.82, N 2.83, N 2.85, N 2.87, N 3.14", "guest_moves_Å": 6.0, "film's_largest_move_Å": 3.6, "lesser_sites_passed": 8}], "film's_bonds_changed_at_the_end": {"broken": {"Si–N": 6}, "made": {"Si–N": 9}}, "lasting_change_in_the_film_eV": 2.72}}}, "doubts": ["Some of these results are doubtful; see the notes after them."], "notes_on_the_results": {"doubts": ["At the lowest site in cell 1, the guest binds to or undoes a flaw of the cell's own (N with 2 bonds, N with 4 bonds), which may hold some of the charge, and may be rarer in a real film.", "At the lowest site in cell 2, the guest binds to or undoes a flaw of the cell's own (N with 4 bonds, Si with 5 bonds), which may hold some of the charge, and may be rarer in a real film.", "At the lowest site in cell 3, the guest binds to or undoes a flaw of the cell's own (N with 2 bonds, N with 4 bonds), which may hold some of the charge, and may be rarer in a real film.", "In cell 3 the guest leaves the film damaged, so a lower way probably exists, which may be a collective one.", "At the lowest site in cell 4, the guest binds to or undoes a flaw of the cell's own (N with 2 bonds, N with 4 bonds, Si with 5 bonds), which may hold some of the charge, and may be rarer in a real film.", "In cell 4 the guest leaves the film damaged, so a lower way probably exists, which may be a collective one.", "In the single step over the highest top in cell 4, one of the film's atoms moves 2.5 Å, and the guest only 0.2 Å. That may be what frees the guest, or a lower chain may avoid it."]}, "run_times": ["further relaxations at one charge, in r²SCAN at the searches' cutoff, in our DFT code, 4 runs (113 atoms): 445 to 1,165 s each on 8 vCPUs (AMD EPYC).", "a stretch of the search for hops, in r²SCAN at the searches' cutoff, in our DFT code, 16 runs (113 atoms): 1,694 to 7,740 s each on 8 vCPUs (AMD EPYC).", "searches for saddles and their ends with a learned potential, and not DFT, 12 runs (113 atoms): 91 to 504 s each on one shared H100.", "saddles from proposed paths, in r²SCAN at the searches' cutoff, in our DFT code, 4 runs (113 atoms): 2,863 to 7,796 s each on 8 vCPUs (AMD EPYC, Intel Xeon).", "a stretch of the search for hops, in r²SCAN at the searches' cutoff, in our DFT code, 2 runs (113 atoms): 5,523 to 8,340 s each on 16 vCPUs (Intel Xeon, Intel Xeon 6975P-C).", "bands that could complete a lower chain, in r²SCAN at the searches' cutoff, in our DFT code, 4 runs (113 atoms): 21 to 64 s each on one H100.", "relaxations of the film with the guest taken out, in r²SCAN at the searches' cutoff, in our DFT code, 6 runs (112 atoms): 218 to 688 s each on 4 vCPUs (AMD EPYC, AMD EPYC 9755, Intel Xeon).", "single points in r²SCAN, with the search for lower states, in our DFT code, 18 runs (112 to 113 atoms): 43 to 1,461 s each on 8 vCPUs (AMD EPYC, AMD EPYC 9755, Intel Xeon).", "a stretch of the search for hops, in r²SCAN at the searches' cutoff, in our DFT code, 5 runs (113 atoms): 265 to 1,312 s each on one H100.", "saddles from proposed paths, in r²SCAN at the searches' cutoff, in our DFT code, 2 runs (113 atoms): 223 to 247 s each on one H100.", "single points in r²SCAN, then r²SCAN+rVV10, then PBEsol, with the search for lower states, in our DFT code, 8 runs (113 atoms): 64 to 213 s each on 8 vCPUs (AMD EPYC, AMD EPYC 9755, Intel Xeon, Intel Xeon 6975P-C).", "single points in HSE06, then DD-PBE0, with the search for lower states, in our DFT code, 5 runs (113 atoms): 13 to 20 s each on one H100.", "single points in HSE06, then DD-PBE0, with the search for lower states, in our DFT code (113 atoms): 304 s on 16 vCPUs (Intel Xeon).", "single points in HSE06, then DD-PBE0, with the search for lower states, in our DFT code, 2 runs (113 atoms): 12 s each on one H200."]}